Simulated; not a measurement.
{"formula": "Cs2Pb3S4", "space_group": "C2/c", "property": "orbital make-up of the electronic states", "method": {"name": "r²SCAN+rVV10, with Löwdin's projections of the states", "program": "our DFT code", "known_error": "In our tests on 61 crystals, our DFT code and VASP agreed within 0.05 eV on a centre and 1 point on a share nine times in ten, but another choice of orbitals often changes a share by 10 to 60% of itself, and typically moves a centre by 0.1 eV, or by 0.3 for an early metal's d and 0.7 for a metal's p."}, "notes": ["Our DFT code projects the states on free atoms' orbitals, made orthogonal by Löwdin's method, and our own script averages over energy, so counts and shares are approximate.", "A shell's centre is the mean energy of the middle 80% of its filled states, over all its element's atoms, and its marks are the means around their 10% and 90% points. Its count includes its share of the bonds, so a formally empty shell has one too.", "Energies are from the valence-band top, and states are counted down to −17 eV. A shell may have gaps between its marks, so its centre is a mean and needn't be a level. Weight in a distant band can pull a mark far out, and the centre too.", "The shares of the highest filled and the lowest empty state are means over any states that are degenerate with them. Those within 0.3 eV can differ, since a flatter band nearby can outweigh that state.", "The rest of the states lies in shells that aren't named, such as most elements' outer s, or in no orbital, as between the atoms. Most metals' empty p shells aren't projected on, so their neighbours' counts and shares take in part of that weight.", "The empty d shell of Cs isn't projected on, so the other atoms' shares take in part of that weight.", "These states are calculated without spin–orbit coupling, which would split Cs 5p and Pb 6p.", "The remaining notes are on the crystal's structure and ground state.", "Without spin–orbit coupling, the gap in r²SCAN+rVV10 of a compound of Pb, Bi or Po can be far wider than the real one, as it is in PbTe and Bi₂Te₃.", "With spin–orbit coupling a gap in r²SCAN+rVV10 is usually too narrow, so it needn't be nearer the real one than the gap without."], "structure": {"cell": {"a": 12.112, "b": 12.524, "c": 7.935, "beta": 96.33}, "sites": [["Cs", "8f", 0.1552, 0.1057, 0.1352], ["Pb", "4e", 0, 0.6988, 0.25], ["Pb", "8f", 0.1304, 0.3791, 0.4215], ["S", "8f", 0.1082, 0.3773, 0.085], ["S", "8f", 0.1167, 0.1714, 0.5694]], "relaxed_in": "r²SCAN+rVV10", "starting_structure": "a calculated one from the Alexandria database"}, "values": {"filled_shells": {"Cs 5p": {"electrons_per_atom": 6.0, "centre_eV": -8.49, "lower_mark_eV": -8.7, "upper_mark_eV": -8.1}, "Pb 6s": {"electrons_per_atom": 1.9, "centre_eV": -7.07, "lower_mark_eV": -10.5, "upper_mark_eV": -1.5}, "Pb 6p": {"electrons_per_atom": 1.7, "centre_eV": null, "lower_mark_eV": null, "upper_mark_eV": -1.1}, "S 3p": {"electrons_per_atom": 4.8, "centre_eV": -1.78, "lower_mark_eV": -4.3, "upper_mark_eV": -0.6}}, "shares_within_0.3_eV_of_the_valence_band_top_percent": {"S 3p": 70, "Pb 6s": 15, "Pb 6p": 12, "the rest": 4}, "shares_within_0.3_eV_of_the_conduction_band_bottom_percent": {"Pb 6p": 64, "S 3p": 15, "Pb 6s": 2, "the rest": 18}, "shares_of_the_highest_filled_state_percent": {"S 3p": 71, "Pb 6p": 12, "Pb 6s": 12, "the rest": 4}, "shares_of_the_lowest_empty_state_percent": {"Pb 6p": 63, "S 3p": 13, "Pb 6s": 2, "the rest": 22}}, "ground_state": {"method": "r²SCAN+rVV10", "program": "our DFT code", "energy_above_hull_meV_per_atom": 64, "magnetic_order": "none"}, "notes_on_the_results": {"notes": ["Part of Pb 6p lies far down, among the s bands, which pull its lower mark down to −11.9 eV, and can pull its centre too, which comes out at −3.72 eV, so neither is given as a value.", "The highest energy at which Cs 5p holds most of the states is −8.25 eV, and the next band begins 0.05 eV above that."]}, "run_times": {"this_property": ["Our DFT code, r²SCAN+rVV10 single point with density of states (18 atoms, 36 k-points, 7×7×7 k-mesh for the density of states): 58 s on 16 vCPUs (Intel Xeon)."]}}